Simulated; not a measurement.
{"formula": "AgAlGeSe4", "space_group": "I-4", "property": "orbital make-up of the electronic states", "method": {"name": "r²SCAN+rVV10, with Löwdin's projections of the states", "program": "our DFT code", "known_error": "In our tests on 61 crystals, our DFT code and VASP agreed within 0.05 eV on a centre and 1 point on a share nine times in ten, but another choice of orbitals often changes a share by 10 to 60% of itself, and typically moves a centre by 0.1 eV, or by 0.3 for an early metal's d and 0.7 for a metal's p."}, "notes": ["Our DFT code projects the states on free atoms' orbitals, made orthogonal by Löwdin's method, and our own script averages over energy, so counts and shares are approximate.", "A shell's centre is the mean energy of the middle 80% of its filled states, over all its element's atoms, and its marks are the means around their 10% and 90% points. Its count includes its share of the bonds, so a formally empty shell has one too.", "Energies are from the valence-band top, and states are counted down to −12 eV, or −17 for Al 3p, Ge 4s, Ge 4p and Se 4p. A shell may have gaps between its marks, so its centre is a mean and needn't be a level. Weight in a distant band can pull a mark far out, and the centre too.", "The shares of the highest filled and the lowest empty state are means over any states that are degenerate with them. Those within 0.3 eV can differ, since a flatter band nearby can outweigh that state.", "The rest of the states lies in shells that aren't named, such as most elements' outer s, or in no orbital, as between the atoms. Most metals' empty p shells aren't projected on, so their neighbours' counts and shares take in part of that weight.", "These states are calculated without spin–orbit coupling, which would split Se 4p.", "The remaining notes are on the crystal's structure and ground state.", "r²SCAN+rVV10 puts Cu's and Ag's filled d levels too high, so such a compound's gap is typically 0.6 to 1.1 eV too narrow, and can close."], "structure": {"cell": {"a": 5.898, "c": 10.236}, "sites": [["Ag", "2a", 0, 0, 0], ["Al", "2b", 0, 0, 0.5], ["Ge", "2c", 0, 0.5, 0.25], ["Se", "8g", 0.2313, 0.2355, 0.3632]], "relaxed_in": "r²SCAN+rVV10", "starting_structure": "a calculated one from the Alexandria database"}, "values": {"filled_shells": {"Ag 4d": {"electrons_per_atom": 9.8, "centre_eV": -2.92, "lower_mark_eV": -4.0, "upper_mark_eV": -1.0}, "Al 3p": {"electrons_per_atom": 1.7, "centre_eV": null, "lower_mark_eV": null, "upper_mark_eV": -1.4}, "Ge 4s": {"electrons_per_atom": 1.3, "centre_eV": -9.46, "lower_mark_eV": -14.0, "upper_mark_eV": -6.7}, "Ge 4p": {"electrons_per_atom": 2.2, "centre_eV": null, "lower_mark_eV": null, "upper_mark_eV": -2.1}, "Se 4p": {"electrons_per_atom": 4.5, "centre_eV": -2.51, "lower_mark_eV": -5.3, "upper_mark_eV": -0.4}}, "shares_within_0.3_eV_of_the_valence_band_top_percent": {"Se 4p": 76, "Ag 4d": 18, "Ge 4p": 1, "Al 3p": 1, "the rest": 3}, "shares_within_0.3_eV_of_the_conduction_band_bottom_percent": {"Se 4p": 54, "Ge 4s": 29, "Al 3p": 6, "Ag 4d": 1, "Ge 4p": 1, "the rest": 9}, "shares_of_the_highest_filled_state_percent": {"Se 4p": 77, "Ag 4d": 20, "Ge 4p": 1, "the rest": 2}, "shares_of_the_lowest_empty_state_percent": {"Se 4p": 43, "Ge 4s": 24, "the rest": 33}}, "ground_state": {"method": "r²SCAN+rVV10", "program": "our DFT code", "energy_above_hull_meV_per_atom": 3, "magnetic_order": "none"}, "notes_on_the_results": {"notes": ["Part of Al 3p lies far down, among the s bands, which pull its lower mark down to −13.2 eV, and can pull its centre too, which comes out at −5.88 eV, so neither is given as a value.", "Part of Ge 4p lies far down, among the s bands, which pull its lower mark down to −12.9 eV, and can pull its centre too, which comes out at −5.42 eV, so neither is given as a value."]}, "run_times": {"this_property": ["Our DFT code, r²SCAN+rVV10 single point with density of states (7 atoms, 5×5×5 k-mesh, 11×11×11 k-mesh for the density of states): 26 s on 16 vCPUs (AMD EPYC)."]}}